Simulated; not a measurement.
{"formula": "LaCoIn5", "space_group": "P4/mmm", "property": "phonon-limited electrical resistivity", "method": {"name": "An attempt at harmonic phonons and their coupling to the electrons by linear response in r²SCAN, without spin–orbit coupling, and then at the Boltzmann equation, whose result our own script scales to the converged plasma energy", "program": "dft", "known_error": "In our tests it gave 0.35 to 1.6 times the measured resistivities of 37 compounds, and typically 0.85 times."}, "notes": ["The remaining notes are on the crystal's structure and ground state.", "r²SCAN puts the magnetic metals Cr, Fe and Co too low in energy beside many of their compounds, so one that has been made can seem unstable, most of all where that element is among its competing phases."], "caution": "Some of these results are doubtful; see the notes after them.", "values": {"resistivity_300K_microohm_cm": null}, "structure": {"cell": {"a": 4.644, "c": 7.643}, "sites": [["La", "1a", 0, 0, 0], ["Co", "1b", 0, 0, 0.5], ["In", "1c", 0.5, 0.5, 0], ["In", "4i", 0, 0.5, 0.3124]], "relaxed_in": "r²SCAN", "starting_structure": "a calculated one from the Materials Project"}, "ground_state": {"method": "r²SCAN", "program": "dft", "energy_above_hull_meV_per_atom": 16, "magnetic_order": "antiferromagnetic"}, "notes_on_the_results": {"notes": ["No value is given. The ground state has moments, which a run in PBEsol didn't keep, and this calculation is of the crystal without them.", "The run's numbers follow all the same. They may be far off.", "The DFT code relaxed the crystal again in r²SCAN, where its volume is 0.5% smaller. Linear response gave its harmonic phonons and their coupling to the electrons, on a mesh that stands for a supercell 12 Å wide. The electrons' smearing of 0.4 eV, with which the phonons were calculated, can hide a weak charge-density wave. For the sums over the Fermi surface, the phonons and their coupling were interpolated onto a much denser mesh.", "By the Boltzmann equation, phonons give a perfect crystal 15.5 μΩ cm at 300 K, as the inverse of its mean conductivity. It is 13.3 in the plane of a and b, and 23.6 along c.", "Carriers, in r²SCAN: a plasma energy of 4.19 eV, 0.34 states per eV per atom at the Fermi level, and a root mean square speed of 0.68 × 10⁶ m/s. The plasma energy is a root mean square over directions. It is 4.52 in the plane of a and b, and 3.42 along c. The density of states is averaged over much less than 0.1 eV, and a mean over that range differs from it.", "Scattering: λ = 0.23, and λ_tr = 0.23 with each collision counted by how much it turns the current. Half of λ_tr comes from phonons under 12.1 meV. The lifetime, by Drude's formula, is 18.0 fs.", "In μΩ cm, the resistivity is 1207 λ_tr over the square of the plasma energy in eV, times 0.98 for how fully 300 K excites the phonons, and times 1.00 for the rest: the current favours the states that scatter least, and the bands change within kT of the Fermi level. With only the temperature and the phonons' excitation changed, as in Ziman's formula, it rises by 0.349% per K at 300 K, and falls to 2.98 μΩ cm at 77 K, where that formula errs high. Half of the resistivity at 77 K comes from phonons under 10.5 meV.", "The mean free path, weighted by the current, is 12.9 nm. A square wire 8 nm wide along a, the best of three directions at right angles, would have 29.2 μΩ cm, if its walls scatter every electron diffusely. Wires in other directions may differ: in our two tests on cubic metals, they gave up to 7% more in NiAl, and about twice as much in ReO₃.", "By Drude's formula, the resistivity is scaled from the plasma energy on the Fermi surface's mesh to the converged one. The mean free path isn't scaled, and its change with the mesh isn't given. With an eighth of the points on the mesh for the Fermi surface, the resistivity comes out 4% lower, and changes by up to 4% along single directions, and the wire's differs by 1%. The full mesh's density of states is within 3% of the converged one. The phonons' own mesh wasn't refined. At q = (0, 0, 0.5), q = (0.5, 0, 0.5) and q = (0.5, 0.5, 0.5) in the reciprocal axes of the cell that is given, where a distortion would double the primitive cell, the phonons are merely interpolated, so an instability there could be missed.", "The remaining notes are on the crystal's structure and ground state.", "Only some starts reach its moments, and DFT often gives such a metal moments that the real one lacks, so this one's may not be real."]}, "run_times": {"this_property": ["r²SCAN single point, 2 runs (7 atoms): 9 s (75 k-points) and 32 s (512 k-points) on 4 vCPUs (Intel Xeon).", "r²SCAN relaxation (7 atoms, 216 k-points, 4 steps): 24 s on 4 vCPUs (Intel Xeon).", "r²SCAN DFPT electron–phonon coupling with its ground state, Boltzmann resistivity and Eliashberg equations (7 atoms, 216 k-points, 8-point q-mesh, 4,096-point fine k- and q-mesh): 74 min on 16 vCPUs (Intel Xeon).", "Together these used 20 vCPU-hours."]}}